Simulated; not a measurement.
{"step": "NbCp(CO)4* → Nb(cyclo[CCHCHCHCH])(CO)4* + H*", "abbreviations": {"Cp": "cyclopentadienyl, C5H5"}, "face": "NbSi₂(10-12)", "about": "Part of a network of reactions for the thermal atomic layer deposition of NbSi2 on itself. The slab was cut from the crystal at rev-vdW-DF2's lattice (a = 4.810, c = 6.607 Å), and is 7.6 Å thick, with its lowest 52% of atoms held and Si outermost. In rev-vdW-DF2 it had the lowest surface energy, by only 1 to 3%, of 24 endings of 6 low-index faces that aren't polar, each in its smallest cell, at chemical potentials midway between those of the film's equilibria with its two neighbouring solids. In rev-vdW-DF2's tests of this slab with Cl, CO and an adatom, a finer k-mesh than the energies' moved an energy of adsorption by up to 0.006 eV (0.5%), a wider cell (where the site was the same) by 0.01 eV (1.0%), and more held layers by 0.03 eV (2.5%), where the percentages are of those energies' mean size.", "method": "Plane-wave PAW DFT in our DFT code. rev-vdW-DF2 made the structures and vibrations, from starts that learned potentials proposed, and r²SCAN+rVV10, optB88-vdW and RPBE are single points on those structures. optB88-vdW is close kin to rev-vdW-DF2, so their agreement shows little, and RPBE has no dispersion, so it binds large fragments too weakly. A star marks what is adsorbed. Each fragment is alone in its cell on a clean face, where a film that grows is crowded and rough. Energies are electronic, with no zero-point energy unless they say so. The slab is Nb36Si80, with its lowest 60 atoms held, in a cell of 2.05 nm² by 25 Å, with a dipole correction. Its k-mesh is 2×2 shifted for structures and 2×2 shifted for energies, which are extrapolated from a Gaussian smearing of 0.2 eV. Each energy had a search for lower electronic states. rev-vdW-DF2's also tested for a magnet, and the other methods have spin only where it found one. Wavenumbers are with the slab held still, so by the reduced mass the stretch of a bond to one of its atoms is too low, by up to about half where that atom is much the lighter. Reactants and products are each at their lowest found, and apart, from runs that aren't among those timed here. For a metal complex that any cycle doses, a whole silane, H2, O2, O3 and N2O, that is only among the forms in which it lands from the gas. Free molecules and solids were relaxed in rev-vdW-DF2 too, in cells and meshes of their own, and each method has one cutoff for them and the slab. Atoms count as bonded within 1.22 times the sum of their covalent radii plus 0.1 Å, and hollows of different stacking aren't told apart.", "search": "The learned potential PET-MAD began 18 scans and 40 guesses with the bonds half made, and refined the lowest, which it also tried at 24 other places. Another learned potential climbed from 32 copies of the lowest tops. A second search began from a low pose of NbCp(CO)4* that DFT had relaxed, and DFT also tried pulling that apart. DFT tried 2 of the lowest paths, and a lower one may exist. Moves between sites and conformers are taken to be faster than the step. One calculator jumped between all these structures, which is the likely cause of any warning on its trajectory's energy.", "known_errors": ["Against 15 barriers of small molecules on Ru, Rh, Ir and NiAl, derived from measurements (three are those of functionals that match molecular beams, one of them RPBE), the mean absolute error was 0.41 eV (46% of the mean size) in rev-vdW-DF2, 0.50 (55%) in r²SCAN+rVV10, 0.35 (39%) in optB88-vdW and 0.16 (18%) in RPBE. On average rev-vdW-DF2 put the 7 from the gas 0.56 eV (77%) too low, the 5 splittings on the surface 0.29 eV (31%) too low and the 3 recombinations 0.28 eV (22%) too high. In rev-vdW-DF2, 29 differences between them of over 0.2 eV (0.87 on average) were 58% off, and 86% had the right sign. So rev-vdW-DF2 missed our pass mark (0.2 eV and 25%, with differences under 50% off and 85% right in sign). RPBE met it. Trends between faces are barely tested. No measured case had a halogen, a precursor or a large ligand, or was on Mo or a silicide.", "In all 26 whole reactions that were checked against tabulated enthalpies (of metal halides, carbonyls and RuO₄), all four methods put the way from the gaseous precursor to the film too far uphill, by a mean 1.6 to 1.9 eV a molecule (47% to 57% of the mean size). Their spread doesn't show this error, and how it's shared among the steps is unknown.", "A random 162 steps were searched again on PET-MAD alone, about three times as hard and from another seed. In rev-vdW-DF2 its top was over 0.1 eV lower (about 14% of a typical barrier) in 24, and that much higher in 11. Only 10 of the lower ones were converged saddles that lead to the products, and those were at most 0.5 eV lower.", "As a test of the program alone, VASP made r²SCAN+rVV10 single points on the same structures for 1099 steps of smaller fragments without spin. Its barriers differed from our DFT code's by a mean 0.004 eV (0.6% of their mean size), and by at most 0.03."], "outcome": "On the lowest proposed path DFT couldn't converge this step's saddle, so the barrier is only an estimate, which may be too high or too low. The top is no stationary point: DFT relaxed it with its reacting coordinates held where PET-MAD's path was highest, and with springs on any other bond within the adsorbate that was about to part. ", "reaction_energy_eV": {"rev-vdW-DF2": -0.29, "r²SCAN+rVV10": -0.35, "optB88-vdW": -0.32, "RPBE": 0.15, "range": "0.50 eV, 180% of their mean size (0.06 eV without RPBE)", "signs": "differ, but only by RPBE's"}, "in_rev-vdW-DF2": {"apart": {"NbCp(CO)4*": "Nb to 1 Nb and 2 Si; C to 1 Nb and 1 Si; O to 1 Nb (×2); C to 2 Nb", "Nb(cyclo[CCHCHCHCH])(CO)4*": "Nb to 2 Nb and 1 Si; C to 1 Si; C to 1 Nb and 1 Si; O to 2 Nb; C to 1 Nb and 2 Si; O to 1 Si", "H*": "H to 1 Nb and 1 Si"}, "at_the_top": {"bonds_to_the_slab_Å": {"Nb1–Si(s)": [2.62, 2.9], "Nb1–Nb(s)": [3.25], "C8–Nb(s)": [2.33], "H9–Nb(s)": [2.01, 2.28], "C16–Si(s)": [2.03], "C16–Nb(s)": [2.34], "O17–Nb(s)": [2.19], "C18–Si(s)": [1.98], "C18–Nb(s)": [2.29], "O19–Nb(s)": [2.2]}, "own_bonds_Å": {"Nb1–C2": 2.48, "Nb1–C4": 2.4, "C2–C4": 1.43, "Nb1–C6": 2.31, "C4–C6": 1.42, "Nb1–C8": 2.28, "C6–C8": 1.45, "Nb1–C10": 2.42, "C2–C10": 1.41, "C8–C10": 1.46, "Nb1–C12": 2.12, "C12–O13": 1.15, "Nb1–C14": 2.08, "C14–O15": 1.16, "Nb1–C16": 2.33, "C16–O17": 1.32, "Nb1–C18": 2.49, "C16–C18": 1.49, "C18–O19": 1.32}, "bader_charge_e": -2.29, "bader_charges_e": {"Nb1": 1.51, "C2": -0.11, "C4": -0.14, "C6": -0.16, "C8": -0.43, "C10": -0.13, "C12": 0.85, "O13": -1.08, "C14": 0.8, "O15": -1.11, "C16": -0.11, "O17": -1.06, "C18": -0.17, "O19": -1.06}, "work_function_eV": {"clean": 4.98, "with_it": 4.63}, "d_band_centre_of_the_bonded_atoms_when_clean_eV": 0.61, "largest_move_of_a_slab_atom_Å": 1.21, "wavenumbers_cm-1": "986i 40 60 66 83 94 95 129 160 178 181 208 266 303 317 323 327 344 360 374 385 394 425 435 455 484 510 555 587 646 703 741 797 808 819 827 857 860 897 986 1027 1051 1086 1091 1157 1177 1210 1255 1337 1383 1396 1950 2005 3100 3106 3126 3144", "structure_Å": "Nb1 0.00 0.00 1.88; C2 -1.21 -1.61 3.33; H3 -0.81 -2.03 4.25; C4 -1.96 -0.40 3.22; H5 -2.27 0.24 4.04; C6 -2.30 -0.23 1.84; H7 -2.92 0.56 1.43; C8 -1.69 -1.28 1.05; H9 -2.55 -1.25 -0.15; C10 -1.07 -2.16 2.04; H11 -0.54 -3.08 1.81; C12 1.29 0.10 3.57; O13 1.96 0.14 4.50; C14 -0.48 1.96 2.37; O15 -0.76 3.04 2.67; C16 1.69 1.22 0.84; O17 2.33 2.34 1.15; C18 2.33 -0.11 1.01; O19 3.54 -0.20 1.50; Nb(s) -0.77 -1.09 -1.09; Si(s) 0.04 1.39 -0.34; Si(s) 1.51 -1.61 0.00; Nb(s) -3.86 -0.01 -1.55; Nb(s) 2.44 2.41 -1.03; Nb(s) 3.86 -0.44 -0.66"}}, "notes": ["Whatever has over nine atoms other than H is in a wider cell than the rest. Each energy is taken against its own cell's clean slab.", "In RPBE the reactant lies above the free molecule at this structure, so that method's rates here mean little."], "doubts": ["Some of these results are doubtful; see the notes after them."], "notes_on_the_results": {"doubts": ["Nb(cyclo[CCHCHCHCH])(CO)4* moves an atom of the slab by 0.98 Å, so it doesn't simply lie on the face as that was cut.", "The top moves an atom of the slab by 1.21 Å, so it doesn't simply lie on the face as that was cut."]}, "run_times": ["a search for a fragment's poses with the learned potential PET-MAD (135 atoms): 2,219 s on 16 vCPUs (Intel Xeon).", "a search for a step's saddles with the learned potential PET-MAD, 2 runs (135 atoms): 2,003 to 2,965 s each on 16 vCPUs (AMD EPYC).", "rev-vdW-DF2 search for a saddle and its ends in our DFT code, with the learned potential PET-MAD choosing the steps, 4 runs (135 atoms): 1,161 to 11,625 s each on 16 vCPUs (AMD EPYC, Intel Xeon).", "rev-vdW-DF2 relaxation of a slab in our DFT code (116 atoms): 73 s on 16 vCPUs (AMD EPYC).", "rev-vdW-DF2 single point on a slab in our DFT code, with a search for lower electronic states, 3 runs (116 to 135 atoms): 48 to 345 s each on 16 vCPUs (AMD EPYC).", "r²SCAN+rVV10 single point on a slab in our DFT code, with a search for lower electronic states, 2 runs (116 to 135 atoms): 156 to 164 s each on 16 vCPUs (AMD EPYC).", "optB88-vdW single point on a slab in our DFT code, with a search for lower electronic states, 2 runs (116 to 135 atoms): 54 to 119 s each on 16 vCPUs (AMD EPYC, Intel Xeon).", "RPBE single point on a slab in our DFT code, with a search for lower electronic states, 2 runs (116 to 135 atoms): 36 to 42 s each on 16 vCPUs (AMD EPYC).", "searches for saddles and their ends with a learned potential, and not DFT (135 atoms): 27 s on one shared H100.", "rev-vdW-DF2 force constants of an adsorbate by finite differences in our DFT code, 4 runs (135 atoms): 749 to 949 s each on 16 vCPUs (AMD EPYC, Intel Xeon)."]}